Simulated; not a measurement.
{"material": "amorphous B₇₄H₁₂C₇N₇ at 2.340 g/cm³", "family": "covalent amorphous films", "design": {"base": "B", "second": "N", "second_percent": 7, "third": "H", "third_percent": 12, "fourth": "C", "fourth_percent": 7, "packing": 93}, "nominal_atomic_percent": {"B": 74.0, "C": 7.0, "H": 12.0, "N": 7.0}, "method": "Learned potentials (NEPs) cooled 6 melts of about 109 atoms (starting temperature 2400 to 2600 K) at 5.2 to 22 K/ps, at the design's density. Of several coolings of each, the amorphous one of lowest energy was annealed by the learned potential PET-MAD. The amorphous ones were 6 from NEP89. r²SCAN+rVV10 then relaxed each glass's atoms at 0 K. Springs hindered gas molecules from forming while it was hot, and where there is Si they also hinder any O from bonding to C or H. The density is an input. So fast a quench leaves far more dangling bonds than a real film has, and the composition may really crystallise or unmix. VASP then calculated the cells in r²SCAN+rVV10 at one k-point, without spin. A cell counts as relaxed if no force is over 0.15 eV/Å. A learned potential proposes how the ions follow a strain or a field, and directions in which it slides are pinned. That can leave one cell's modulus a fifth too high. The moduli are Voigt's averages, an upper bound. Neighbours are counted within 0.4 Å of the sum of their covalent radii but not across four-membered rings, and their means are over the atoms other than hydrogen. The mean bond length averages each kind of bond's median, and leaves out bonds to hydrogen. The formation energy is from the elements' crystals and molecules, whose runs had their own cutoff and k-meshes, with no correction. The electrons' responses are plain r²SCAN's. The spectrum is of independent electrons on a finer mesh, with the empty bands raised by HSE06's shift. The index is at 633 nm, from ε∞ in a finite field, with that spectrum's dispersion. A defect's absorption can pull a cell's index below √ε∞.", "check_against_measurements": {"summary": "Against measurements on deposited films, at their measured densities, this method's mean error, and its root-mean-square error in a change, were: Young's modulus 15% high and 31% (9 cases, and 4 with no value); index 31% high and 76% (10 cases, and 7 with no value); dielectric constant κ 4% low and 23% (13 cases, and 1 with no value). Over amorphous materials of all sorts, they were 1% high and 2% for 50 bond lengths, and 1% high and 13% for 53 coordination numbers. The index did no better than predicting no change. No formation energy or thermal conductivity was compared.", "properties": {"Young's modulus": {"bar": "missed, with an error in a change of 31%, against a bar of 22% and 143% for predicting no change", "least_change_taken_as_resolved": "37%"}, "dielectric constant κ": {"bar": "missed, with an error in a change of 23%, against a bar of 15% and 40% for predicting no change", "least_change_taken_as_resolved": "27%"}, "mean bond length": {"bar": "missed, with an error in a change of 2.7% among films, against a bar of 2% and 22% for predicting no change", "least_change_taken_as_resolved": "4%"}, "mean coordination number": {"bar": "missed, with an error in a change of 13% (15% among films), against a bar of 10% and 69% for predicting no change", "least_change_taken_as_resolved": "17%"}}, "failed": {"refractive index": "an error in a change of 76%, against a bar of 3.5% and 18% for predicting no change"}}, "density_g_per_cm3": {"mean": 2.34, "standard_error": 0.0, "cells": 6}, "youngs_modulus_gpa": {"mean": 320.46, "standard_error": 6.459, "cells": 6}, "mean_coordination": {"mean": 5.338, "standard_error": 0.011, "cells": 6}, "mean_bond_length_angstrom": {"mean": 1.742, "standard_error": 0.002, "cells": 6}, "formation_energy_ev_per_atom": {"mean": 0.063, "standard_error": 0.014, "cells": 6}, "pressure_gpa": {"mean": 1.787, "standard_error": 0.702, "cells": 6}, "reuss_lower_bound_on_youngs_modulus_gpa": 304.385, "neighbours": {"B": {"B": {"number": 4.988, "median_distance_angstrom": 1.785}, "C": {"number": 0.297, "median_distance_angstrom": 1.608}, "H": {"number": 0.093, "median_distance_angstrom": 1.226}, "N": {"number": 0.27, "median_distance_angstrom": 1.508}}, "C": {"B": {"number": 3.109, "median_distance_angstrom": 1.608}, "C": {"number": 0.304, "median_distance_angstrom": 1.483}, "H": {"number": 0.457, "median_distance_angstrom": 1.096}, "N": {"number": 0.109, "median_distance_angstrom": 1.441}}, "H": {"B": {"number": 0.577, "median_distance_angstrom": 1.226}, "C": {"number": 0.269, "median_distance_angstrom": 1.096}, "N": {"number": 0.308, "median_distance_angstrom": 1.029}}, "N": {"B": {"number": 2.826, "median_distance_angstrom": 1.508}, "C": {"number": 0.109, "median_distance_angstrom": 1.441}, "H": {"number": 0.522, "median_distance_angstrom": 1.029}}}, "notes_on_the_results": {"remarks": ["Cell 1 gave no response to a field. Its gap in r²SCAN is under 0.25 eV, which is too narrow for a finite field.", "Cell 2 gave no response to a field. Its ε∞ was very uneven or far too large, as a level in the gap can make it, and is left out.", "Cell 3 gave no response to a field. Its ε∞ was very uneven or far too large, as a level in the gap can make it, and is left out.", "Cell 4 gave no response to a field. Its ε∞ was very uneven or far too large, as a level in the gap can make it, and is left out.", "HSE06's highest filled and lowest empty levels at Γ, which may be a defect's, lie 0.78, 1.04, 0.66, 0.59 eV apart in the cells. It puts the six levels on each side of the gap 0.56 eV further apart, on average, than r²SCAN does."]}, "run_times": ["melt and quenches on learned NEPs in LAMMPS, and an anneal on PET-MAD-S 1.6, 6 runs (107 to 110 atoms): 6,403 to 7,460 s each on 4 vCPUs (AMD EPYC).", "r²SCAN+rVV10 relaxation in VASP, 6 runs (107 to 110 atoms): 399 to 1,043 s each on 16 vCPUs (AMD EPYC, Intel Xeon).", "r²SCAN response to a field in VASP, with no result: 45 s on 16 vCPUs (AMD EPYC).", "r²SCAN+rVV10 elastic constants in VASP, 6 runs (107 to 110 atoms): 652 to 1,230 s each on 16 vCPUs (AMD EPYC, Intel Xeon).", "HSE06 levels in VASP, 4 runs (108 to 110 atoms): 35 to 61 s each on 16 vCPUs (Intel Xeon).", "r²SCAN optical spectrum in VASP, 4 runs (108 to 110 atoms): 203 to 260 s each on 16 vCPUs (AMD EPYC, Intel Xeon).", "r²SCAN response to a field in VASP, 3 runs (108 to 109 atoms): 586 to 1,269 s each on 16 vCPUs (AMD EPYC, Intel Xeon).", "r²SCAN+rVV10 force constants in VASP, 3 runs (108 to 109 atoms): 448 to 563 s each on 16 vCPUs (AMD EPYC)."]}